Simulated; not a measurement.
{"formula": "ScVPt6", "space_group": "P4/mmm", "property": "relaxed structure and formation energy", "method": {"name": "r²SCAN", "program": "our DFT code", "known_error": "On magnetic metals in our tests, it missed measured formation enthalpies by 0.08 eV per atom and volumes by 2% on average. Its competing phases and elements may have used any of our builds. Put on one zero, their energies agreed within 0.13 meV per atom in nine of ten, but about one magnetic run in fifty ended in another state."}, "notes": ["A learned potential took the relaxation's first steps, and DFT finished it. No distortion of lower symmetry was looked for, except any that an order of spins or orbitals brings, so the crystal may be unstable against one.", "The values with spin–orbit coupling rest on a further run, with no atom moved and the spins started along c. All the others leave it out. In our tests on six compounds, our DFT code and VASP differed by 0.01 eV per atom on average in the coupling's effect on the formation energy.", "The hull is built from a list of measured and predicted phases of these elements, in the same method. Most of those were relaxed by a learned potential and then loosely by DFT, which in a few left the potential's cell as it was.", "In our tests the cohesive energies of 22 transition metals missed by 0.4 eV per atom on average, and a compound carries its elements' errors in proportion.", "The states at the Fermi level are averaged over about 0.1 eV.", "A label such as Pt1 counts that element's sites, in the structure's order.", "The formation energy is relative to hcp Sc (ferromagnetic in r²SCAN, unlike the real metal; the moments lower that metal by about 40 meV per Sc atom), bcc V and fcc Pt.", "Our list of phases has no other structure of this formula, so none was compared.", "r²SCAN can give a metal moments that are too large, or that the real one lacks, and can choose the wrong order."], "values": {"formation_energy_eV_per_atom": -0.821, "energy_above_hull_meV_per_atom": 2, "cohesive_energy_eV_per_atom": 6.17, "band_gap_eV": 0.0, "states_at_fermi_level_per_eV_per_atom": 0.58, "unenhanced_sommerfeld_coefficient_mJ_per_K2_per_mol_of_atoms": 1.37, "density_g_per_cm3": 17.22, "volume_Å3_per_atom": 15.27, "magnetic_order": "antiferromagnetic", "kind_of_order_is_decided_in_this_method": true, "net_moment_μB_per_formula_unit": 0.0, "formation_energy_with_spin_orbit_eV_per_atom": -0.798, "band_gap_with_spin_orbit_eV": 0.0, "states_at_fermi_level_with_spin_orbit_per_eV_per_atom": 0.61, "dimensions_of_bonding": 3, "is_polar": false, "nearest_neighbours_Å": {"Pt–Pt": 2.74, "V–Pt": 2.74, "Sc–Pt": 2.78}, "neighbours": {"Sc": "12 Pt (4 at 2.78 and 8 at 2.83 Å) [cuboctahedron]", "V": "12 Pt (8 at 2.74 and 4 at 2.78 Å) [cuboctahedron]", "Pt1": "4 Sc at 2.78 Å and 8 Pt at 2.83 Å [cuboctahedron]", "Pt2": "8 Pt at 2.74 Å and 4 V at 2.78 Å [cuboctahedron]", "Pt3": "2 V at 2.74 Å, 8 Pt (2 at 2.74, 4 at 2.78 and 2 at 2.83 Å) and 2 Sc at 2.83 Å [cuboctahedron]"}, "shortest_distances_of_other_pairs_Å": {"Sc–Sc": 3.93, "V–V": 3.93, "Sc–V": 3.96}, "lowest_mixture_of_other_formulas": [{"formula": "Sc2VPt9", "space_group": "P4/mmm", "share_of_atoms": 0.75, "formation_energy_eV_per_atom": -0.922, "structure_is_from": "Alexandria"}, {"formula": "VPt3", "space_group": "Pm-3m", "share_of_atoms": 0.25, "formation_energy_eV_per_atom": -0.524, "structure_is_from": "the Materials Project"}], "energy_above_that_mixture_meV_per_atom": 2}, "structure": {"cell": {"a": 3.929, "c": 7.912}, "sites": [["Sc", "1a", 0, 0, 0], ["V", "1b", 0, 0, 0.5], ["Pt", "1c", 0.5, 0.5, 0], ["Pt", "1d", 0.5, 0.5, 0.5], ["Pt", "4i", 0, 0.5, 0.2577]], "relaxed_in": "r²SCAN", "before_relaxation": {"source": "a calculated one from the Alexandria database", "space_group": "P4/mmm", "cell": {"a": 3.956, "c": 7.955}, "sites": [["Sc", "1a", 0, 0, 0], ["V", "1b", 0, 0, 0.5], ["Pt", "1c", 0.5, 0.5, 0], ["Pt", "1d", 0.5, 0.5, 0.5], ["Pt", "4i", 0, 0.5, 0.2595]]}}, "run_times": {"relaxation_and_ground_state": ["The learned potential PET-OMat, first guess at the structure, which DFT may not use (8 atoms): 9 s on 4 vCPUs (AMD EPYC).", "Our DFT code, r²SCAN single point, 10 runs: from 10 s (8 atoms, 384 k-points, light settings) to 38 s (16 atoms, 196 k-points, spin-polarised, light settings) on 4 vCPUs (AMD EPYC), summing to 3.7 min.", "Our DFT code, r²SCAN single point, 6 runs (spin-polarised): from 11 s (16 atoms, 200 k-points, light settings) to 30 s (16 atoms, 392 k-points) on 16 vCPUs (AMD EPYC), summing to 2.0 min.", "Our DFT code, r²SCAN relaxation (8 atoms, 294 k-points, spin-polarised, 5 steps): 13 s on 16 vCPUs (AMD EPYC).", "Our DFT code, r²SCAN single point with band energies (16 atoms, 392 k-points, bands at 111 k-points, spin-polarised): 48 s on 16 vCPUs (AMD EPYC).", "Our DFT code, r²SCAN single point with density of states (16 atoms, 98 k-points, 784-point k-mesh for the density of states, spin-polarised): 24 s on 16 vCPUs (AMD EPYC).", "Our DFT code, r²SCAN+SOC single point with density of states (16 atoms, 98 k-points, 784-point k-mesh for the density of states): 66 s on 16 vCPUs (AMD EPYC).", "Together these used 87 vCPU-minutes."]}}